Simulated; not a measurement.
{"formula": "Cs2AuF4", "space_group": "P4/mmm", "property": "altermagnetism and spin splitting", "method": {"name": "r²SCAN", "program": "dft", "known_error": "Its classing of a given order agreed with a second analysis for all 137 antiferromagnets in our tests, so it is as sure as the calculated order and structure."}, "notes": ["The values leave out spin–orbit coupling.", "The remaining notes are on the crystal's structure and ground state.", "r²SCAN can choose the wrong magnetic order, or give one to a crystal that really has none."], "caution": "The crystal's structure or ground state is in some doubt; see the notes after the results.", "structure": {"cell": {"a": 6.752, "c": 3.904}, "sites": [["Cs", "2e", 0, 0.5, 0.5], ["Au", "1a", 0, 0, 0], ["F", "4j", 0.2191, 0.2191, 0]], "relaxed_in": "r²SCAN", "starting_structure": "a calculated one from the Alexandria database"}, "values": {"is_altermagnet": false, "largest_spin_moment_within_a_sphere_μB": 0.55}, "ground_state": {"method": "r²SCAN", "program": "dft", "energy_above_hull_meV_per_atom": 39, "magnetic_order": "antiferromagnetic"}, "notes_on_the_results": {"notes": ["In the calculated order, spins are opposed in all of the Au–Au pairs at 3.90 Å. The real crystal's pattern can be another.", "It isn't an altermagnet, since a translation takes one spin's atoms to the other's, which makes the two spins' bands the same at every k-point. None of the orders that were searched is one.", "The remaining notes are on the crystal's structure and ground state.", "Learned potentials relaxed some other structures of this formula and put them higher, and DFT didn't calculate them, so one may still be lower.", "Without a U, the gap in r²SCAN of a compound with moments on an open d shell can be several times too narrow."]}}